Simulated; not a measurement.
{"material": "amorphous Sb₃₈S₂₄Te₂₄Se₁₄", "nominal_atomic_percent": {"S": 24.0, "Sb": 38.0, "Se": 14.0, "Te": 24.0}, "how_its_cells_were_made": "A learned potential (a NEP) cooled 6 melts of about 100 atoms (starting temperature 1200 K) at 0.7 K/ps, under 0.3 GPa, and another, PET-MAD, annealed them. VASP, in r²SCAN+rVV10 without spin, then relaxed each glass's atoms and volume at 0 K. The melts were cooled under a load, which was chosen to bring six trial glasses near their measured densities. So fast a quench leaves more disorder than a real glass has, and the composition may really crystallise or unmix.", "cell": "Number 5 of 6. One cell's values scatter about the glass's.", "atoms_in_the_cell": {"S": 24, "Sb": 38, "Se": 14, "Te": 24}, "structure": {"method": "A learned potential's quench, last relaxed in r²SCAN+rVV10 by our DFT code.", "cubic_cell_side_angstrom": 14.732, "positions_angstrom": {"S": [[0.29, 2.57, 8.12], [13.58, 9.05, 3.98], [5.44, 7.71, 14.58], [3.59, 3.32, 6.32], [5.74, 12.05, 14.66], [8.24, 11.83, 8.81], [8.78, 2.81, 10.76], [2.89, 10.74, 12.61], [13.19, 13.87, 12.02], [10.82, 5.9, 11.31], [11.04, 0.66, 4.36], [3.45, 3.78, 9.75], [8.28, 14.48, 6.2], [4.02, 11.92, 6.54], [8.4, 8.95, 12.89], [0.37, 12.07, 4.84], [5.26, 10.23, 9.66], [11.04, 7.35, 0.12], [4.09, 8.38, 6.71], [5.97, 12.99, 3.7], [13.19, 3.34, 3.86], [0.33, 10.0, 0.52], [6.32, 1.18, 13.17], [9.72, 3.87, 4.46]], "Sb": [[11.65, 9.46, 6.66], [8.8, 1.48, 12.89], [14.29, 1.41, 11.65], [13.57, 6.6, 4.01], [10.08, 13.27, 3.59], [14.02, 0.54, 7.03], [1.12, 4.45, 0.84], [13.03, 0.53, 2.93], [1.15, 8.95, 13.15], [5.36, 8.24, 11.18], [4.81, 6.01, 1.52], [2.92, 1.4, 14.12], [12.44, 13.23, 9.68], [14.67, 12.36, 0.01], [8.3, 9.33, 9.12], [2.71, 12.6, 4.33], [11.76, 3.41, 5.8], [0.69, 9.72, 5.5], [8.68, 11.62, 14.26], [5.13, 10.07, 5.24], [2.67, 1.79, 8.07], [1.46, 3.11, 4.99], [6.03, 14.43, 1.65], [0.8, 12.33, 11.94], [3.73, 10.82, 0.36], [8.63, 1.03, 8.99], [11.24, 5.14, 13.64], [10.88, 4.18, 2.21], [8.83, 6.34, 6.01], [5.91, 0.07, 5.41], [6.07, 3.61, 10.17], [8.52, 12.02, 6.41], [10.95, 8.91, 12.93], [12.09, 4.2, 10.12], [7.94, 7.57, 0.23], [5.88, 13.89, 11.81], [3.15, 9.86, 8.44], [3.76, 5.65, 8.11]], "Se": [[0.11, 13.38, 8.59], [3.28, 10.17, 3.41], [5.87, 7.51, 3.45], [14.14, 10.05, 11.61], [12.21, 12.8, 2.27], [8.2, 8.89, 6.56], [6.56, 6.42, 9.75], [11.97, 2.55, 12.15], [0.29, 1.4, 14.2], [9.78, 7.08, 3.63], [11.92, 0.87, 8.89], [14.0, 9.68, 7.67], [1.8, 0.45, 5.76], [11.22, 11.05, 14.34]], "Te": [[13.98, 6.11, 13.26], [2.78, 7.48, 10.22], [5.82, 0.56, 9.35], [3.0, 0.05, 11.66], [7.72, 10.27, 1.92], [8.0, 4.16, 1.39], [0.99, 6.09, 7.64], [8.08, 4.98, 13.48], [9.08, 13.83, 11.41], [0.03, 4.78, 10.99], [11.08, 9.1, 9.39], [6.21, 5.62, 5.18], [11.35, 12.31, 6.41], [3.05, 4.24, 13.55], [10.02, 9.57, 3.31], [1.6, 6.33, 4.91], [2.14, 7.02, 1.63], [2.38, 13.25, 1.12], [7.21, 3.37, 7.56], [6.62, 1.91, 3.45], [2.83, 2.86, 2.56], [12.41, 6.12, 6.55], [8.82, 14.2, 1.02], [11.66, 1.85, 0.83]]}}, "density": {"method": "The volume that VASP's r²SCAN+rVV10 gave after the learned potential's quench.", "known_error": "It was about 4% under the measured density in 32 chalcogenide glasses and films.", "g_per_cm3": 4.97}, "thermal_conductivity": {"method": "Calculated by the harmonic theory of Allen and Feldman, in r²SCAN+rVV10 without spin, by our plane-wave PAW DFT code. That relaxed the cell's atoms again at its volume, to 0.003 eV/Å, and found its force constants by perturbation theory, at 300 eV and Γ. They were interpolated to 4×4×4 wavevectors, with the long-ranged forces of the Born charges. A mode's diffusivity sums its couplings to the others by the heat flux, and we gave that sum's delta function a Gaussian's standard deviation of 0.36 meV, which is four spacings of the lower half of the modes. The modes have Bose–Einstein statistics, and the structure is frozen at every temperature. Anharmonicity, the long free paths of sound waves, any electrons' heat and a film's interfaces are left out.", "known_error": "It usually reads low, and it failed its check on changes. For about 35 chalcogenide glasses and films at room temperature, it gave a median of about 0.75 of the measured value, and 0.6 to 1.15 for eight in ten. Most bulk selenides read about 0.7, as did Ge₂Sb₂Te₅, the best-measured film, while one laboratory's films and two Te-rich glasses mostly read high. It followed the changes among bulk Ge–Ga–Se glasses, but among like tellurides it did worse than assuming none. Other temperatures are unchecked, and many such glasses soften or crystallise below 600 K.", "cautions": ["Some of these results are doubtful; see the notes after them."], "at_300_k_w_per_m_k": 0.157, "along_x_y_and_z_at_300_k_w_per_m_k": [0.144, 0.186, 0.14], "by_temperature_w_per_m_k": {"100 K": 0.141, "150 K": 0.15, "200 K": 0.154, "250 K": 0.156, "300 K": 0.157, "400 K": 0.158, "500 K": 0.158, "600 K": 0.159}, "notes_on_the_results": {"cautions": ["In this cell, some interpolated modes away from Γ are imaginary, and are left out."]}}, "run_times": ["r²SCAN+rVV10 relaxation, perturbation theory with a field and Allen–Feldman sums in our DFT code (100 atoms): 1,234 s on 16 vCPUs (AMD EPYC)."]}